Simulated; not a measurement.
{"formula": "FeNi3", "space_group": "Pm-3m", "property": "the elastic constants, and the bulk, shear and Young's moduli, in a hybrid", "method": {"name": "small strains in a hybrid, starting from the crystal as relaxed in r²SCAN0", "program": "dft", "run_in": "r²SCAN0", "in_general": "The crystal is strained slightly along each independent direction, in the hybrid that relaxed it and its own magnetic order. Each cell's atoms are relaxed on a coarse k-mesh, and r²SCAN's change of stress on a fine one corrects for that, except in a magnetic or correlated insulator, or where a strain nearly closes r²SCAN's gap. The moduli are Hill's means at 0 K. The DFT code relaxes the crystal and each strained cell's atoms, and gives the stresses. Our own scripts combine them and fit the constants."}, "caution": "Some of these results are doubtful; see the notes after them.", "structure": {"cell": {"a": 3.544}, "sites": [["Fe", "1a", 0, 0, 0], ["Ni", "3c", 0, 0.5, 0.5]], "relaxed_in": "r²SCAN0", "starting_structure": "a measured one from the Crystallography Open Database"}, "values": {"bulk_modulus_in_GPa": 190, "shear_modulus_in_GPa": 100, "Young's_modulus_in_GPa": 254}, "notes_on_the_results": {"notes": ["The DFT code strained the relaxed crystal in r²SCAN0. Its largest moment is 3.63 μB. Its stresses are corrected for a coarse k-mesh by runs of r²SCAN. r²SCAN has next to no gap there, so that correction is rough. With unscreened exchange a metal's shear constants may be further off. HSE06 is poor for d metals. In a magnetic alloy or element, r²SCAN0 has several states of the d orbitals, and one of lower symmetry may lie below this one. In our tests in HSE06 one did in four of eight such metals, by 0.04 to 0.21 eV per atom.", "Elastic constants in GPa (atoms relaxed under strains of about 2%): C₁₁ = 260, C₁₂ = 156, C₄₄ = 154.", "A polycrystal, by Hill's mean: bulk modulus 190 GPa, shear modulus 99.5 GPa, Young's modulus 254 GPa, Poisson's ratio 0.28.", "With 686 k-points on the coarse mesh in place of 500, the bulk and shear moduli are 191 and 106 GPa, and single strains' stiffnesses move by up to 13%.", "Held at the hybrid's lattice and not its own, and with its atoms relaxed, r²SCAN gives a bulk modulus of 186 GPa and a shear modulus of 97.4 GPa."], "on_the_method": {"caveats": ["The DFT code strained the relaxed crystal in r²SCAN0. Its largest moment is 3.63 μB. Its stresses are corrected for a coarse k-mesh by runs of r²SCAN.", "With 686 k-points on the coarse mesh in place of 500, the bulk and shear moduli are 191 and 106 GPa, and single strains' stiffnesses move by up to 13%.", "r²SCAN has next to no gap there, so that correction is rough. With unscreened exchange a metal's shear constants may be further off. HSE06 is poor for d metals. In a magnetic alloy or element, r²SCAN0 has several states of the d orbitals, and one of lower symmetry may lie below this one. In our tests in HSE06 one did in four of eight such metals, by 0.04 to 0.21 eV per atom."]}}, "run_times": {"this_calculation": ["r²SCAN relaxation in a fixed cell for the elastic constants, 3 runs (4 atoms, 21×21×21 k-mesh, spin-polarised, 1 step): 18 to 72 s each on 16 vCPUs (AMD EPYC), summing to 2.4 min.", "r²SCAN0 relaxation in a fixed cell for the elastic constants, 3 runs (4 atoms, 500 k-points, spin-polarised, 1 step): 49 s to 3.3 min each on 16 vCPUs (AMD EPYC), summing to 6.3 min.", "r²SCAN single point for the elastic constants, 6 runs (4 atoms, spin-polarised): from 5 s (500 k-points) to 32 s (21×21×21 k-mesh) on 4 vCPUs, summing to 1.9 min.", "r²SCAN single point for the elastic constants, 2 runs (4 atoms, 21×21×21 k-mesh, spin-polarised): 51 to 68 s each on 16 vCPUs.", "r²SCAN0 single point for the elastic constants, 2 runs (4 atoms, 686 k-points, spin-polarised): 2.6 to 2.8 min each on 16 vCPUs (AMD EPYC).", "Together these used 4.4 vCPU-hours."]}}